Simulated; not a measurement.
{"formula": "Ba2Gd(CO3)2F3", "space_group": "Pbcn", "property": "lattice thermal conductivity", "of": {"temperature_K": 600}, "method": {"name": "the phonons' Boltzmann equation with three-phonon, four-phonon and isotope scattering but none by spins, and wave-like tunnelling between branches, on forces from r²SCAN", "program": "The DFT code, phono3py 4.13 and FourPhonon 1.3, with our own scripts for the force constants", "known_error": "In our test of r²SCAN near 300 K on 7 crystals with such strongly damped phonons, it was typically a factor of 1.4 from the measured value, and mostly too low. None of those was a metal or a magnet, or held hydrogen."}, "notes": ["The conductivity is a mean over directions, for the perfect lattice as it is at 0 K, whether or not that survives to this temperature.", "The force constants were fitted to the forces in 36 randomly displaced supercells, with Born charges found by perturbation theory with PBEsol, on the crystal as relaxed in that.", "The forces are those of the ferromagnetic state that was calculated, at 0 K. Heat that the spins carry is left out, and so is their scattering of phonons. That scattering would lower the lattice's part, above all where the spins are disordered. In our test at 300 K, MnF₂, MnO and MnTe, and NiO and Fe₂O₃ with a U, came out at 0.7 to 1.4 times their measured conductivities, but Cr₂O₃ at 3.4 times.", "The strongest bonds set the cubic forces' share, which says little of a loosely held atom.", "The carriers' medians are weighted by the heat that each mode carries, and that of the free path needn't be the product of the other two. These medians follow whichever modes still carry the heat, so more scattering can raise them.", "Branches are counted from the lowest at each wavevector.", "The phonons' mesh has 75 wavevectors, and a listed mode's share of the heat is that of all its equivalent wavevectors together. The modes nearest Γ also stand for the longer waves that the mesh misses, so their shares, and those of the lowest frequencies, depend on the mesh. The four-phonon rates are sampled at random, so the lifetime and share of a mode that is scattered mostly that way can be far off.", "Tunnelling between branches is in the conductivity, and is left out of the shares of the heat and of the medians.", "The heat capacity and the diffusivity too are the vibrations' alone.", "Wavevectors q are in the reciprocal axes of the conventional cell.", "The remaining notes are on the crystal's structure and ground state.", "The gap in r²SCAN is typically 20 to 30% too narrow, by our tests.", "r²SCAN can choose the wrong magnetic order, or give one to a crystal that really has none."], "caution": "Some of these results are doubtful; see the notes after them.", "structure": {"cell": {"a": 9.521, "b": 6.97, "c": 11.871}, "sites": [["Ba", "8d", 0.1201, 0.2393, 0.0712], ["Gd", "4c", 0, 0.7734, 0.25], ["C", "8d", 0.1944, 0.4791, 0.3219], ["O", "8d", 0.0888, 0.4803, 0.8861], ["O", "8d", 0.1897, 0.4585, 0.7191], ["O", "8d", 0.2025, 0.1181, 0.8583], ["F", "4c", 0, 0.1059, 0.25], ["F", "8d", 0.0956, 0.1493, 0.5756]], "relaxed_in": "r²SCAN", "starting_structure": "a measured one from the Crystallography Open Database"}, "values": {"conductivity_W_per_m_K": 0.94, "conductivity_by_axis_W_per_m_K": {"a": 0.94, "b": 0.93, "c": 0.96}, "isotopically_pure_conductivity_W_per_m_K": 0.95, "conductivity_in_100_nm_grains_W_per_m_K": 0.88, "conductivity_by_axis_within_one_100_nm_grain_W_per_m_K": {"a": 0.88, "b": 0.85, "c": 0.9}, "frequency_below_which_heat_is_carried_in_100_nm_grains_cm-1": {"50%": 41, "90%": 107}, "percent_of_heat_by_the_lowest_three_branches_in_100_nm_grains": 65, "lattice_thermal_diffusivity_mm2_per_s": 0.37, "isochoric_heat_capacity_MJ_per_m3_K": 2.57, "heat_carriers": {"median_free_path_nm": 9.0, "median_speed_km_per_s": 2.2, "median_lifetime_ps": 4.0, "percent_of_heat_capacity_that_carries_half_the_heat": 0.45}, "frequency_below_which_heat_is_carried_cm-1": {"50%": 38, "90%": 100}, "percent_of_heat_by_frequency_cm-1": {"0 to 25": 19, "25 to 50": 47, "50 to 75": 18, "75 to 100": 6, "100 to 125": 3, "125 to 150": 1, "150 to 175": 1, "175 to 200": 0, "200 to 225": 1, "over 225": 5}, "percent_of_heat_by_branch": {"1": 23, "2": 28, "3": 17, "4": 5, "5": 6, "6": 1, "7 to 168": 20}, "modes_that_carry_the_most_heat": [{"branch": 3, "at": "q = (0, 1/5, 0)", "equivalent_wavevectors": 2, "frequency_cm-1": 38, "speed_km_per_s": 3.9, "lifetime_ps": 7.0, "percent_of_heat": 5.9}, {"branch": 3, "at": "q = (1/5, 0, 0)", "equivalent_wavevectors": 2, "frequency_cm-1": 32, "speed_km_per_s": 4.5, "lifetime_ps": 6.1, "percent_of_heat": 4.4}, {"branch": 2, "at": "q = (0, 0, 1/3)", "equivalent_wavevectors": 2, "frequency_cm-1": 25, "speed_km_per_s": 2.5, "lifetime_ps": 11, "percent_of_heat": 4.3}, {"branch": 2, "at": "q = (0, 1/5, 0)", "equivalent_wavevectors": 2, "frequency_cm-1": 25, "speed_km_per_s": 2.5, "lifetime_ps": 11, "percent_of_heat": 4.0}, {"branch": 2, "at": "q = (1/5, 1/5, 0)", "equivalent_wavevectors": 4, "frequency_cm-1": 30, "speed_km_per_s": 2.4, "lifetime_ps": 6.9, "percent_of_heat": 3.7}, {"branch": 1, "at": "q = (1/5, 0, 1/3)", "equivalent_wavevectors": 4, "frequency_cm-1": 28, "speed_km_per_s": 2.4, "lifetime_ps": 6.7, "percent_of_heat": 3.4}, {"branch": 2, "at": "q = (1/5, 1/5, 1/3)", "equivalent_wavevectors": 8, "frequency_cm-1": 36, "speed_km_per_s": 2.2, "lifetime_ps": 4.1, "percent_of_heat": 3.2}, {"branch": 5, "at": "q = (0, 1/5, 1/3)", "equivalent_wavevectors": 4, "frequency_cm-1": 61, "speed_km_per_s": 3.8, "lifetime_ps": 2.4, "percent_of_heat": 3.2}], "heat_capacity_weighted_anharmonic_linewidth_percent_of_frequency": 7.2, "that_linewidth_without_four_phonon_scattering_percent": 4.2, "cubic_forces_at_classical_thermal_displacements_percent_of_harmonic": 20, "four_phonon_percent_of_heat_carrying_phonons_scattering": 27, "tunnelling_percent_of_conductivity": 45}, "ground_state": {"method": "r²SCAN", "program": "dft", "energy_above_hull_meV_per_atom": 0, "magnetic_order": "ferromagnetic", "kind_of_order_is_decided_in_this_method": false}, "notes_on_the_results": {"notes": ["The conductivity would be 25% higher without four-phonon scattering, and unchanged in the relaxation-time approximation.", "Our own correction for the longest sound waves, which phono3py's mesh samples poorly, gives 12% of the conductivity.", "The grains' walls are taken to scatter every phonon. The conductivity in grains includes 0.43 W/(m K) of tunnelling, which was calculated again with the walls' scattering added to the modes' widths. The values by axis within one grain include tunnelling.", "Tunnelling isn't calculated again for the mean values without four-phonon scattering and with one isotope of each element, but is held at 0.43 W/(m K).", "By the fitted force constants, the lowest optical mode at Γ is 52 cm⁻¹, moving the atoms mostly along a, with 41% of its kinetic energy on Gd, 30% on Ba and 18% on O; and the lowest mode of the waves that double the cell, at q = (0, 0, 1/2), is 29 cm⁻¹, moving the atoms mostly along a, with 45% of its kinetic energy on Ba, 28% on Gd and 16% on O. Under 40 cm⁻¹ the fit can be off by tens of cm⁻¹, and can hide a weak instability. A mode can be low because its atoms are heavy, so these shares needn't show which atom is held most loosely.", "At 600 K its phonons are strongly damped. Heat then also shifts their frequencies, which is left out, and can change the value by a third or more.", "A separate calculation of its harmonic spectrum, by frozen waves, found no imaginary mode at its own wavevectors.", "The remaining notes are on the crystal's structure and ground state.", "The magnetic order is undecided, since the lowest states are too close to rank with confidence."]}, "run_times": {"this_property": ["Drawing of randomly displaced supercells: 5 s on 4 vCPUs (AMD EPYC).", "r²SCAN single point, 40 runs (spin-polarised): from 20 s (168 atoms, 1 k-point) to 2.4 min (280 atoms, 2 k-points) on 16 vCPUs (AMD EPYC), summing to 46 min.", "PBEsol single point (56 atoms, 12 k-points, spin-polarised): 36 s on 4 vCPUs (AMD EPYC).", "PBEsol single point (56 atoms, 48 k-points, spin-polarised): 34 s on 16 vCPUs (AMD EPYC).", "PBEsol relaxation (56 atoms, 12 k-points, spin-polarised, 6 steps): 20 s on 16 vCPUs (AMD EPYC).", "PBEsol single point with band energies, 3 runs (56 atoms, 48 k-points, spin-polarised): from 43 s (bands at 8 k-points) to 71 s (bands at 46 k-points) on 16 vCPUs (AMD EPYC), summing to 2.8 min.", "PBEsol DFPT permittivity and Born charges with their ground state (56 atoms, 12 k-points, further k-points of its own for the field's response, spin-polarised): 99 s on 16 vCPUs (AMD EPYC).", "phono3py and FourPhonon, phonon Boltzmann transport with three-phonon scattering and randomly sampled four-phonon processes, after a fit of force constants to given forces (56 atoms, 75 three-phonon q-points): 10 min on 16 vCPUs (AMD EPYC).", "Together these used 16 vCPU-hours."]}}